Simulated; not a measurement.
{"formula": "LiHI3", "space_group": "P-1", "property": "electric field gradients and quadrupole couplings", "method": {"name": "r²SCAN+rVV10", "program": "our DFT code", "known_error": "In our tests on 74 crystals, 83 quadrupole couplings of various elements lay typically 10% from the measured ones, and within 25% four times in five, though small ones can be far off."}, "notes": ["The gradients are for atoms at rest. Vzz is the tensor's principal value of largest size. A coupling is the size of eQVzz/h, for the isotope's tabulated quadrupole moment Q (Stone, IAEA, INDC(NDS)-0833, 2021). A site's number counts its element's sites in the structure's order.", "Spin–orbit coupling is left out, which can move the gradients at and beside I. In our tests it moved some heavy elements' by next to nothing, and Bi's in Bi₂Se₃ by over half.", "Our tests had no ²H.", "The remaining notes are on the crystal's structure and ground state.", "The gap of a halide in r²SCAN+rVV10 is typically 25 to 35% too narrow, by our tests.", "With spin–orbit coupling a gap in r²SCAN+rVV10 is usually too narrow, so it needn't be nearer the real one than the gap without."], "caution": "The crystal's structure or ground state is in some doubt; see the notes after the results.", "structure": {"cell": {"a": 4.405, "b": 5.608, "c": 12.575, "alpha": 96.59, "beta": 83.86, "gamma": 89.87}, "sites": [["Li", "2i", 0.2742, 0.2404, 0.4571], ["H", "2i", 0.2363, 0.6147, 0.8282], ["I", "2i", 0.1386, 0.8487, 0.7679], ["I", "2i", 0.2702, 0.725, 0.4043], ["I", "2i", 0.5963, 0.692, 0.0662]], "relaxed_in": "r²SCAN+rVV10", "starting_structure": "a calculated one from the Alexandria database"}, "values": {"sites": {"Li": {"Vzz_1e21_V_per_m2": 0.048, "asymmetry": 0.16, "isotope": "7Li", "quadrupole_coupling_size_MHz": 0.046, "highest_NQR_line_MHz": 0.023}, "H": {"Vzz_1e21_V_per_m2": 1.11, "asymmetry": 0.05, "isotope": "2H", "quadrupole_coupling_size_MHz": 0.077, "highest_NQR_line_MHz": 0.058}, "I1": {"Vzz_1e21_V_per_m2": 78.6, "asymmetry": 0.36, "Vzz_axis": "towards a neighbouring H", "isotope": "127I", "quadrupole_coupling_size_MHz": 1307, "highest_NQR_line_MHz": 382}, "I2": {"Vzz_1e21_V_per_m2": 7.14, "asymmetry": 0.74, "Vzz_axis": "towards a neighbouring Li", "isotope": "127I", "quadrupole_coupling_size_MHz": 119, "highest_NQR_line_MHz": 32.8}, "I3": {"Vzz_1e21_V_per_m2": 123, "asymmetry": 0.19, "Vzz_axis": "towards a neighbouring I", "isotope": "127I", "quadrupole_coupling_size_MHz": 2043, "highest_NQR_line_MHz": 608}}}, "ground_state": {"method": "r²SCAN+rVV10", "program": "our DFT code", "energy_above_hull_meV_per_atom": 26, "magnetic_order": "none"}, "repeats": [{"of": "a calculation of field gradients", "report": ["Electric field gradients at I, by VASP in r²SCAN+rVV10, for the crystal at rest. Vzz is the tensor's principal value of largest size, in 10²¹ V/m², and η its asymmetry. C_Q is the size of eQVzz/h, for ¹²⁷I, which has spin 5/2 and Q = −688 mb. Every atom is held where it was in our DFT code's calculation of the field gradients.", "I1: Vzz = +76.1 towards a neighbouring H and η = 0.37, so ¹²⁷I has C_Q = 1266 MHz and its highest NQR line at 370 MHz.", "I2: Vzz = +6.80 towards a neighbouring Li and η = 0.73, so ¹²⁷I has C_Q = 113 MHz and its highest NQR line at 31.3 MHz.", "I3: Vzz = +120 towards a neighbouring I and η = 0.19, so ¹²⁷I has C_Q = 1992 MHz and its highest NQR line at 593 MHz.", "Of these sites I3 counts, since its gradient is the largest.", "Vzz at other sites: Li +0.05, H +1.07.", "Spin–orbit coupling is left out, which can move the gradients at and beside I.", "In our tests in r²SCAN, gradients of over 10²¹ V/m² differed between the two codes by 2.5% in the median, and by 14% or more at one site in ten.", "The number of sites follows from the structure, which the repeat holds, so it isn't checked."]}], "notes_on_the_results": {"notes": ["By Löwdin's projections, I1's p orbital along the axis of Vzz holds 1.27 electrons, and the two across it 1.91 each on average; I2's p orbital along the axis of Vzz holds 1.87 electrons, and the two across it 1.91 each on average; I3's p orbital along the axis of Vzz holds 1.15 electrons, and the two across it 1.93 each on average. These counts move charge from anions to cations, so they compare only between sites with like neighbours, and to about 0.03 electron. In our tests such counts followed large changes of a gradient, but not always those of about 10%.", "The remaining notes are on the crystal's structure and ground state.", "The crystal's relaxation moved far from the starting structure."]}, "run_times": {"this_property": ["Our DFT code, r²SCAN+rVV10 single point with electric field gradients (10 atoms, 160 k-points): 20 s on 16 vCPUs (Intel Xeon).", "Our DFT code, r²SCAN+rVV10 single point (10 atoms, 160 k-points): 16 s on 16 vCPUs (Intel Xeon).", "Together these used 9.6 vCPU-minutes."]}}